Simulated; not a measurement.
{"formula": "Pd5Cu4Al", "space_group": "P4/mmm", "property": "orbital make-up of the electronic states", "method": {"name": "r²SCAN, with Löwdin's projections of the states", "program": "our DFT code", "known_error": "In our tests on 61 crystals, our DFT code and VASP agreed within 0.05 eV on a centre and 1 point on a share nine times in ten, but another choice of orbitals often changes a share by 10 to 60% of itself, and typically moves a centre by 0.1 eV, or by 0.3 for an early metal's d and 0.7 for a metal's p."}, "notes": ["Our DFT code projects the states on free atoms' orbitals, made orthogonal by Löwdin's method, and our own script averages over energy, so counts and shares are approximate.", "A shell's centre is the mean energy of the middle 80% of its filled states, over all its element's atoms, and its marks are the means around their 10% and 90% points. Its count includes its share of the bonds, so a formally empty shell has one too.", "Energies are from the Fermi level, and states are counted down to −12 eV, or −17 for Al 3p. A shell may have gaps between its marks, so its centre is a mean and needn't be a level. Weight in a distant band can pull a mark far out, and the centre too.", "Densities of states are of both spins, and are converged to about 5%, except beside narrow peaks and in dips. Those at the Fermi level are averaged over about 0.1 eV, so beside a steep edge they take in its tail.", "The rest of the states lies in shells that aren't named, such as most elements' outer s, or in no orbital, as between the atoms. Most metals' empty p shells aren't projected on, so their neighbours' counts and shares take in part of that weight."], "structure": {"cell": {"a": 3.014, "c": 14.69}, "sites": [["Pd", "1a", 0, 0, 0], ["Pd", "2g", 0, 0, 0.1994], ["Pd", "2g", 0, 0, 0.4011], ["Cu", "2h", 0.5, 0.5, 0.0991], ["Cu", "2h", 0.5, 0.5, 0.2961], ["Al", "1d", 0.5, 0.5, 0.5]], "relaxed_in": "r²SCAN", "starting_structure": "a calculated one from the Alexandria database"}, "values": {"filled_shells": {"Pd 4d": {"electrons_per_atom": 9.5, "centre_eV": -2.97, "lower_mark_eV": -5.0, "upper_mark_eV": -0.8}, "Cu 3d": {"electrons_per_atom": 9.8, "centre_eV": -2.08, "lower_mark_eV": -3.9, "upper_mark_eV": -0.9}, "Al 3p": {"electrons_per_atom": 2.2, "centre_eV": -4.32, "lower_mark_eV": -7.5, "upper_mark_eV": -0.8}}, "states_at_the_fermi_level_per_eV_per_atom": 0.25, "mean_states_per_eV_per_atom_in_ranges_from_the_fermi_level": {"−1.5 to 0 eV": 1.73, "−0.3 to 0 eV": 0.44, "0 to 0.3 eV": 0.22, "0 to 1.5 eV": 0.26}, "shares_at_the_fermi_level_percent": {"Pd 4d": 36, "Cu 3d": 24, "Al 3p": 11, "the rest": 29}, "states_at_the_fermi_level_per_eV_per_atom_of_its_element": {"Pd 4d": 0.18, "Cu 3d": 0.15, "Al 3p": 0.28}}, "ground_state": {"method": "r²SCAN", "program": "our DFT code", "energy_above_hull_meV_per_atom": 33, "magnetic_order": "none"}, "notes_on_the_results": {"notes": ["Within 1.5 eV of the Fermi level the density of states, per eV and atom and averaged over about 0.1 eV, is highest (3.30) at −1.30 eV. It stays above half of that from −1.88 to −0.98 eV, which reaches beyond those 1.5 eV. Within 1.5 eV of the Fermi level it is lowest (0.21) at +0.60 eV."]}, "run_times": {"this_property": ["Our DFT code, r²SCAN single point with density of states (10 atoms, 432 k-points, 2,420-point k-mesh for the density of states): 19 s on 16 vCPUs (AMD EPYC)."]}}